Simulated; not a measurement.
{"formula": "ZrNbN2", "space_group": "Pbcm", "property": "Bader charges", "method": {"name": "r²SCAN, with Bader's analysis of the density", "program": "our DFT code", "known_error": "In our tests on over 100 crystals, our DFT code's and VASP's mean charges of an element differed by 0.01 e in the median, and by about 0.3 e at most, in perchlorates, where our DFT code's match a calculation with all the electrons."}, "notes": ["Sites are numbered by element in the order of the structure's list, and are given only where an element's atoms differ by 0.05 e or more.", "A Bader charge is not an oxidation state: in a salt it's usually smaller, and in an alloy it also counts how the atoms share the space.", "Our own script averages the atoms' charges, and gives any maximum of the density on a bond between two like atoms of a non-metal or metalloid to those atoms.", "Electrons between the atoms, as in an electride, count as an atom's unless the density has a maximum there."], "structure": {"cell": {"a": 6.158, "b": 5.322, "c": 5.528}, "sites": [["Zr", "4d", 0.1286, 0.0823, 0.25], ["Nb", "4d", 0.3791, 0.586, 0.25], ["N", "4c", 0.382, 0.25, 0], ["N", "4c", 0.8672, 0.25, 0]], "relaxed_in": "r²SCAN", "starting_structure": "a calculated one from the Alexandria database"}, "values": {"mean_charges_e": {"Zr": 1.91, "Nb": 1.62, "N": -1.77}, "charges_of_unlike_sites_e": {"N1": -1.74, "N2": -1.8}, "mean_basin_volumes_Å3": {"Zr": 11.3, "Nb": 12.2, "N": 10.9}}, "ground_state": {"method": "r²SCAN", "program": "our DFT code", "energy_above_hull_meV_per_atom": 65, "magnetic_order": "none"}, "run_times": {"this_property": ["Our DFT code, r²SCAN single point with Bader charges (16 atoms, 490 k-points): 19 s on 16 vCPUs (Intel Xeon)."]}}